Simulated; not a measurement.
{"formula": "BaNi", "space_group": "R-3m", "property": "orbital make-up of the electronic states", "method": {"name": "r²SCAN+rVV10, with Löwdin's projections of the states", "program": "our DFT code", "known_error": "In our tests on 61 crystals, our DFT code and VASP agreed within 0.05 eV on a centre and 1 point on a share nine times in ten, but another choice of orbitals often changes a share by 10 to 60% of itself, and typically moves a centre by 0.1 eV, or by 0.3 for an early metal's d and 0.7 for a metal's p."}, "notes": ["Our DFT code projects the states on free atoms' orbitals, made orthogonal by Löwdin's method, and our own script averages over energy, so counts and shares are approximate.", "A shell's centre is the mean energy of the middle 80% of its filled states, over all its element's atoms, and its marks are the means around their 10% and 90% points. Its count includes its share of the bonds, so a formally empty shell has one too.", "Energies are from the Fermi level, and states are counted down to −12 eV, or −17 for Ba 5p. A shell may have gaps between its marks, so its centre is a mean and needn't be a level. Weight in a distant band can pull a mark far out, and the centre too.", "Densities of states are of both spins, and are converged to about 5%, except beside narrow peaks and in dips. Those at the Fermi level are averaged over about 0.1 eV, so beside a steep edge they take in its tail.", "The rest of the states lies in shells that aren't named, such as most elements' outer s, or in no orbital, as between the atoms. Most metals' empty p shells aren't projected on, so their neighbours' counts and shares take in part of that weight.", "The empty d shell of Ba is projected on for the shares, and not for the counts.", "The d shell of Ba is wide enough to take in part of the neighbours' states, so its weight at the Fermi level can be too high.", "These states are calculated without spin–orbit coupling, which would split Ba 5p."], "caution": "The crystal's structure or ground state is in some doubt; see the notes after the results.", "structure": {"cell": {"a": 4.182, "c": 25.292}, "sites": [["Ba", "6c", 0, 0, 0.0816], ["Ni", "6c", 0, 0, 0.3332]], "relaxed_in": "r²SCAN+rVV10", "starting_structure": "a calculated one from the Alexandria database"}, "values": {"filled_shells": {"Ba 5p": {"electrons_per_atom": 6.0, "centre_eV": -14.01, "lower_mark_eV": -14.4, "upper_mark_eV": -13.8}, "Ni 3d": {"electrons_per_atom": 9.0, "centre_eV": -1.73, "lower_mark_eV": -2.6, "upper_mark_eV": -0.7}}, "states_at_the_fermi_level_per_eV_per_atom": 0.67, "mean_states_per_eV_per_atom_in_ranges_from_the_fermi_level": {"−1.5 to 0 eV": 1.54, "−0.3 to 0 eV": 0.46, "0 to 0.3 eV": 1.12, "0 to 1.5 eV": 0.94}, "shares_at_the_fermi_level_percent": {"Ba 5d": 51, "Ni 3d": 28, "the rest": 21}, "states_at_the_fermi_level_per_eV_per_atom_of_its_element": {"Ba 5d": 0.69, "Ni 3d": 0.37}}, "ground_state": {"method": "r²SCAN+rVV10", "program": "our DFT code", "energy_above_hull_meV_per_atom": 39, "magnetic_order": "antiferromagnetic", "kind_of_order_is_decided_in_this_method": false}, "notes_on_the_results": {"notes": ["Within 1.5 eV of the Fermi level the density of states, per eV and atom and averaged over about 0.1 eV, is highest (2.99) at −1.45 eV. It stays above half of that from −2.53 to −0.93 eV, which reaches beyond those 1.5 eV. Within 1.5 eV of the Fermi level it is lowest (0.43) at −0.20 eV.", "The remaining notes are on the crystal's structure and ground state.", "The magnetic order is undecided, since the lowest states are too close to rank with confidence. DFT often gives a metal weak moments that the real one lacks, so this one's may not be real."]}, "run_times": {"this_property": ["Our DFT code, r²SCAN+rVV10 single point with density of states, 2 runs (8 atoms, 10×10×10 k-mesh, 18×18×18 k-mesh for the density of states, spin-polarised): 1.8 to 3.0 min each on 16 vCPUs (Intel Xeon).", "Of these, the runs added for the analysis of the shells (methods run: r²SCAN+rVV10) used 29 vCPU-minutes.", "Of these, the runs added for the analysis of the Fermi level (methods run: r²SCAN+rVV10) used 49 vCPU-minutes.", "A calculation may also rest on runs that weren't added for it."]}}